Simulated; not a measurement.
{"material": "amorphous Ta₀.₇La₀.₃O₂.₂ on GaN", "family": "amorphous insulators on GaN and silicon carbide", "design": {"channel": "GaN", "host": "Ta", "guest": "La", "share": 0.3, "nitrogen": 0}, "what": "one periodic stack of amorphous Ta₀.₇La₀.₃O₂.₂ and GaN(0001), with two interfaces", "formula": "Ga120La9Ta21H18N120O75", "method": "Quenched from the melt with the learned potential PET-MAD, and partly relaxed in r²SCAN with the channel's inner planes held. The barriers use this stack's line-up, HSE06 edges for the channel, and dielectric-dependent PBE0 edges for the vibrating glass. The channel is two mirrored halves, whose backs are capped with hydrogen and face each other across a gap.", "check_against_measurements": {"summary": "Barriers for holes were compared with 18 photoemission values from three groups, mostly of simple oxides on GaN. A change of insulator within one group's values was 0.63 eV off, against 1.03 eV for predicting no change, but among the metal oxides alone it was hardly better than predicting no change. Barriers for electrons failed the same check (1.6 eV off, no better than no change), and oxynitrides, the interface's own dipole and the other properties are unchecked.", "properties": {"barrier for holes": {"bar": "missed, with an error in a change of 0.63 eV, where 0.5 was allowed and predicting no change gives 1.03", "least_change_taken_as_resolved": "0.65 eV"}}, "failed": {"barrier for electrons": "an error in a change of 1.63 eV, against a bar of 0.50 and 1.60 for predicting no change"}}, "known_limit": "Against 12 measured cases on GaN and SiC, ten of this method's conduction edges were within about 0.8 eV, as often high as low. MgO's was about 3 eV too low, and that of an oxide of Al and Ti 1.5 eV too high. So a change in the barrier for electrons between insulators was no better than predicting none.", "caveats": ["By our own rule, a cell is partly crystallised if its cations' strongest Bragg peak is over half a perfect crystal's. Glassy ones have 0.15 to 0.4 of it, and some lie between.", "The hybrid's gaps of these glasses can miss those of real films by about 2 eV either way. Silica's is 9.9 eV against a measured 8.9 (Afanas'ev and Stesmans, 2000), and MgO's barriers on GaN are 2.3 eV for holes and 0.1 for electrons, against a measured 1.2 and 2.8 (Supardan and colleagues, 2019)."], "against_photoemission": "This very pair wasn't compared. In the check's Ta₂O₅ on GaN, the insulator's conduction edge over the channel's valence edge is 0.78 eV above one group's measured value, and the barrier for holes is 0.44 eV above one group's measured value. This design may miss by another amount.", "quench_ps": 13.8, "partly_crystallised": false, "strongest_bragg_peak_of_the_cations": 0.457, "barriers_ev": {"electrons": 1.948, "holes": 0.622}, "r2scan_gap_at_one_k_point_ev": 2.235, "largest_force_left_ev_angstrom": 0.068, "structure_from_learned_potential": {"lattice_angstrom": [[9.567, 5.524, 0.0], [-9.567, 5.524, 0.0], [0.0, 0.0, 45.464]], "sites_fractional": [["Ga", 0.0032, 0.5047, 0.6173], ["Ga", 0.1704, 0.8358, 0.6154], ["Ga", 0.0002, 0.0035, 0.6182], ["Ga", 0.168, 0.3372, 0.6174], ["Ga", 0.3359, 0.6686, 0.6144], ["Ga", 0.3332, 0.166, 0.6191], ["Ga", 0.5015, 0.502, 0.618], ["Ga", 0.6701, 0.8357, 0.6091], ["Ga", 0.5045, 0.0065, 0.6155], ["Ga", 0.6708, 0.3419, 0.6171], ["Ga", 0.8387, 0.6694, 0.618], ["Ga", 0.8353, 0.174, 0.6166], ["N", 0.1695, 0.6692, 0.6018], ["N", 0.3365, 0.0037, 0.6025], ["N", 0.1688, 0.1689, 0.6042], ["N", 0.3363, 0.5013, 0.6033], ["N", 0.5034, 0.8381, 0.6026], ["N", 0.4983, 0.3336, 0.6041], ["N", 0.6692, 0.6678, 0.6028], ["N", 0.8349, 0.005, 0.6024], ["N", 0.6688, 0.1732, 0.6028], ["N", 0.8384, 0.5049, 0.6025], ["N", 0.0028, 0.8384, 0.6041], ["N", 0.0034, 0.3389, 0.6027], ["Ga", 0.1659, 0.6664, 0.5594], ["Ga", 0.3335, 0.0011, 0.5598], ["Ga", 0.1676, 0.1671, 0.5607], ["Ga", 0.3336, 0.4991, 0.56], ["Ga", 0.499, 0.8341, 0.5587], ["Ga", 0.4993, 0.3325, 0.5606], ["Ga", 0.6669, 0.6645, 0.5593], ["Ga", 0.8357, 0.0026, 0.559], ["Ga", 0.6674, 0.1682, 0.5599], ["Ga", 0.8343, 0.5004, 0.56], ["Ga", 0.0, 0.8339, 0.5604], ["Ga", 0.001, 0.3348, 0.56], ["N", 0.0, 0.5, 0.5459], ["N", 0.1667, 0.8333, 0.5459], ["N", 0.0, 0.0, 0.5459], ["N", 0.1667, 0.3333, 0.5459], ["N", 0.3333, 0.6667, 0.5459], ["N", 0.3333, 0.1667, 0.5459], ["N", 0.5, 0.5, 0.5459], ["N", 0.6667, 0.8333, 0.5459], ["N", 0.5, 0.0, 0.5459], ["N", 0.6667, 0.3333, 0.5459], ["N", 0.8333, 0.6667, 0.5459], ["N", 0.8333, 0.1667, 0.5459], ["Ga", 0.0, 0.5, 0.5029], ["Ga", 0.1667, 0.8333, 0.5029], ["Ga", 0.0, 0.0, 0.5029], ["Ga", 0.1667, 0.3333, 0.5029], ["Ga", 0.3333, 0.6667, 0.5029], ["Ga", 0.3333, 0.1667, 0.5029], ["Ga", 0.5, 0.5, 0.5029], ["Ga", 0.6667, 0.8333, 0.5029], ["Ga", 0.5, 0.0, 0.5029], ["Ga", 0.6667, 0.3333, 0.5029], ["Ga", 0.8333, 0.6667, 0.5029], ["Ga", 0.8333, 0.1667, 0.5029], ["N", 0.1667, 0.6667, 0.4888], ["N", 0.3333, 1.0, 0.4888], ["N", 0.1667, 0.1667, 0.4888], ["N", 0.3333, 0.5, 0.4888], ["N", 0.5, 0.8333, 0.4888], ["N", 0.5, 0.3333, 0.4888], ["N", 0.6667, 0.6667, 0.4888], ["N", 0.8333, 1.0, 0.4888], ["N", 0.6667, 0.1667, 0.4888], ["N", 0.8333, 0.5, 0.4888], ["N", 0.0, 0.8333, 0.4888], ["N", 1.0, 0.3333, 0.4888], ["Ga", 0.1667, 0.6667, 0.4458], ["Ga", 0.3333, 1.0, 0.4458], ["Ga", 0.1667, 0.1667, 0.4458], ["Ga", 0.3333, 0.5, 0.4458], ["Ga", 0.5, 0.8333, 0.4458], ["Ga", 0.5, 0.3333, 0.4458], ["Ga", 0.6667, 0.6667, 0.4458], ["Ga", 0.8333, 1.0, 0.4458], ["Ga", 0.6667, 0.1667, 0.4458], ["Ga", 0.8333, 0.5, 0.4458], ["Ga", 0.0, 0.8333, 0.4458], ["Ga", 1.0, 0.3333, 0.4458], ["N", 0.0, 0.5, 0.4317], ["N", 0.1667, 0.8333, 0.4317], ["N", 0.0, 0.0, 0.4317], ["N", 0.1667, 0.3333, 0.4317], ["N", 0.3333, 0.6667, 0.4317], ["N", 0.3333, 0.1667, 0.4317], ["N", 0.5, 0.5, 0.4317], ["N", 0.6667, 0.8333, 0.4317], ["N", 0.5, 0.0, 0.4317], ["N", 0.6667, 0.3333, 0.4317], ["N", 0.8333, 0.6667, 0.4317], ["N", 0.8333, 0.1667, 0.4317], ["Ga", 0.0, 0.5, 0.3886], ["Ga", 0.1667, 0.8333, 0.3886], ["Ga", 0.0, 0.0, 0.3886], ["Ga", 0.1667, 0.3333, 0.3886], ["Ga", 0.3333, 0.6667, 0.3886], ["Ga", 0.3333, 0.1667, 0.3886], ["Ga", 0.5, 0.5, 0.3886], ["Ga", 0.6667, 0.8333, 0.3886], ["Ga", 0.5, 0.0, 0.3886], ["Ga", 0.6667, 0.3333, 0.3886], ["Ga", 0.8333, 0.6667, 0.3886], ["Ga", 0.8333, 0.1667, 0.3886], ["N", 0.1667, 0.6667, 0.3746], ["N", 0.3333, 1.0, 0.3746], ["N", 0.1667, 0.1667, 0.3746], ["N", 0.3333, 0.5, 0.3746], ["N", 0.5, 0.8333, 0.3746], ["N", 0.5, 0.3333, 0.3746], ["N", 0.6667, 0.6667, 0.3746], ["N", 0.8333, 1.0, 0.3746], ["N", 0.6667, 0.1667, 0.3746], ["N", 0.8333, 0.5, 0.3746], ["N", 0.0, 0.8333, 0.3746], ["N", 1.0, 0.3333, 0.3746], ["H", 0.3333, 1.0, 0.3521], ["H", 0.1667, 0.1667, 0.3521], ["H", 0.3333, 0.5, 0.3521], ["H", 0.5, 0.8333, 0.3521], ["H", 0.6667, 0.6667, 0.3521], ["H", 0.6667, 0.1667, 0.3521], ["H", 0.8333, 0.5, 0.3521], ["H", 0.0, 0.8333, 0.3521], ["H", 1.0, 0.3333, 0.3521], ["Ga", 0.9954, 0.4951, 0.0012], ["Ga", 0.159, 0.8234, 0.0008], ["Ga", 0.998, 0.9951, 0.9997], ["Ga", 0.1638, 0.3301, 0.0026], ["Ga", 0.3308, 0.6664, 0.0009], ["Ga", 0.3321, 0.1658, 0.0012], ["Ga", 0.4962, 0.4994, 0.0003], ["Ga", 0.6685, 0.8324, 0.9987], ["Ga", 0.495, 0.9976, 0.9992], ["Ga", 0.6631, 0.3299, 0.0009], ["Ga", 0.8298, 0.6623, 0.9997], ["Ga", 0.8226, 0.1597, 0.9992], ["N", 0.1625, 0.6603, 0.0155], ["N", 0.3271, 0.9955, 0.0134], ["N", 0.1641, 0.1624, 0.0146], ["N", 0.3299, 0.4991, 0.0148], ["N", 0.5009, 0.8337, 0.0132], ["N", 0.4978, 0.3329, 0.0142], ["N", 0.6637, 0.6635, 0.0138], ["N", 0.8327, 0.9993, 0.0137], ["N", 0.6601, 0.1627, 0.0147], ["N", 0.8297, 0.4964, 0.0147], ["N", 0.995, 0.8275, 0.0146], ["N", 0.9933, 0.3261, 0.0136], ["Ga", 0.1663, 0.6659, 0.0577], ["Ga", 0.3328, 0.9993, 0.0568], ["Ga", 0.166, 0.1653, 0.0574], ["Ga", 0.3334, 0.5004, 0.0575], ["Ga", 0.5009, 0.8339, 0.0565], ["Ga", 0.5002, 0.3337, 0.0572], ["Ga", 0.6666, 0.6666, 0.0568], ["Ga", 0.8334, 0.0, 0.0566], ["Ga", 0.6661, 0.1661, 0.0572], ["Ga", 0.833, 0.5, 0.0573], ["Ga", 0.9992, 0.8324, 0.0571], ["Ga", 0.9985, 0.3321, 0.057], ["N", 0.0, 0.5, 0.0712], ["N", 0.1667, 0.8333, 0.0712], ["N", 0.0, 0.0, 0.0712], ["N", 0.1667, 0.3333, 0.0712], ["N", 0.3333, 0.6667, 0.0712], ["N", 0.3333, 0.1667, 0.0712], ["N", 0.5, 0.5, 0.0712], ["N", 0.6667, 0.8333, 0.0712], ["N", 0.5, 0.0, 0.0712], ["N", 0.6667, 0.3333, 0.0712], ["N", 0.8333, 0.6667, 0.0712], ["N", 0.8333, 0.1667, 0.0712], ["Ga", 0.0, 0.5, 0.1143], ["Ga", 0.1667, 0.8333, 0.1143], ["Ga", 0.0, 0.0, 0.1143], ["Ga", 0.1667, 0.3333, 0.1143], ["Ga", 0.3333, 0.6667, 0.1143], ["Ga", 0.3333, 0.1667, 0.1143], ["Ga", 0.5, 0.5, 0.1143], ["Ga", 0.6667, 0.8333, 0.1143], ["Ga", 0.5, 0.0, 0.1143], ["Ga", 0.6667, 0.3333, 0.1143], ["Ga", 0.8333, 0.6667, 0.1143], ["Ga", 0.8333, 0.1667, 0.1143], ["N", 0.1667, 0.6667, 0.1283], ["N", 0.3333, 1.0, 0.1283], ["N", 0.1667, 0.1667, 0.1283], ["N", 0.3333, 0.5, 0.1283], ["N", 0.5, 0.8333, 0.1283], ["N", 0.5, 0.3333, 0.1283], ["N", 0.6667, 0.6667, 0.1283], ["N", 0.8333, 1.0, 0.1283], ["N", 0.6667, 0.1667, 0.1283], ["N", 0.8333, 0.5, 0.1283], ["N", 0.0, 0.8333, 0.1283], ["N", 1.0, 0.3333, 0.1283], ["Ga", 0.1667, 0.6667, 0.1714], ["Ga", 0.3333, 1.0, 0.1714], ["Ga", 0.1667, 0.1667, 0.1714], ["Ga", 0.3333, 0.5, 0.1714], ["Ga", 0.5, 0.8333, 0.1714], ["Ga", 0.5, 0.3333, 0.1714], ["Ga", 0.6667, 0.6667, 0.1714], ["Ga", 0.8333, 1.0, 0.1714], ["Ga", 0.6667, 0.1667, 0.1714], ["Ga", 0.8333, 0.5, 0.1714], ["Ga", 0.0, 0.8333, 0.1714], ["Ga", 1.0, 0.3333, 0.1714], ["N", 0.0, 0.5, 0.1855], ["N", 0.1667, 0.8333, 0.1855], ["N", 0.0, 0.0, 0.1855], ["N", 0.1667, 0.3333, 0.1855], ["N", 0.3333, 0.6667, 0.1855], ["N", 0.3333, 0.1667, 0.1855], ["N", 0.5, 0.5, 0.1855], ["N", 0.6667, 0.8333, 0.1855], ["N", 0.5, 0.0, 0.1855], ["N", 0.6667, 0.3333, 0.1855], ["N", 0.8333, 0.6667, 0.1855], ["N", 0.8333, 0.1667, 0.1855], ["Ga", 0.0, 0.5, 0.2285], ["Ga", 0.1667, 0.8333, 0.2285], ["Ga", 0.0, 0.0, 0.2285], ["Ga", 0.1667, 0.3333, 0.2285], ["Ga", 0.3333, 0.6667, 0.2285], ["Ga", 0.3333, 0.1667, 0.2285], ["Ga", 0.5, 0.5, 0.2285], ["Ga", 0.6667, 0.8333, 0.2285], ["Ga", 0.5, 0.0, 0.2285], ["Ga", 0.6667, 0.3333, 0.2285], ["Ga", 0.8333, 0.6667, 0.2285], ["Ga", 0.8333, 0.1667, 0.2285], ["N", 0.1667, 0.6667, 0.2426], ["N", 0.3333, 1.0, 0.2426], ["N", 0.1667, 0.1667, 0.2426], ["N", 0.3333, 0.5, 0.2426], ["N", 0.5, 0.8333, 0.2426], ["N", 0.5, 0.3333, 0.2426], ["N", 0.6667, 0.6667, 0.2426], ["N", 0.8333, 1.0, 0.2426], ["N", 0.6667, 0.1667, 0.2426], ["N", 0.8333, 0.5, 0.2426], ["N", 0.0, 0.8333, 0.2426], ["N", 1.0, 0.3333, 0.2426], ["H", 0.3333, 1.0, 0.265], ["H", 0.1667, 0.1667, 0.265], ["H", 0.3333, 0.5, 0.265], ["H", 0.5, 0.8333, 0.265], ["H", 0.6667, 0.6667, 0.265], ["H", 0.6667, 0.1667, 0.265], ["H", 0.8333, 0.5, 0.265], ["H", 0.0, 0.8333, 0.265], ["H", 1.0, 0.3333, 0.265], ["O", 0.6435, 0.874, 0.7438], ["O", 0.3692, 0.2583, 0.8662], ["O", 0.0201, 0.5002, 0.7567], ["Ta", 0.6694, 0.53, 0.6814], ["O", 0.6972, 0.4784, 0.9042], ["O", 0.4142, 0.4395, 0.9046], ["O", 0.6873, 0.0706, 0.8404], ["O", 0.1517, 0.792, 0.9611], ["O", 0.8228, 0.6589, 0.6575], ["O", 0.1108, 0.1752, 0.7098], ["O", 0.6733, 0.331, 0.9601], ["Ta", 0.2137, 0.2692, 0.7923], ["O", 0.6837, 0.3725, 0.6569], ["O", 0.4449, 0.5822, 0.7437], ["Ta", 0.8473, 0.5201, 0.7552], ["O", 0.6973, 0.7286, 0.9078], ["La", 0.5624, 0.4165, 0.8019], ["Ta", 0.5593, 0.3383, 0.8775], ["O", 0.9551, 0.8969, 0.8093], ["O", 0.0994, 0.5541, 0.8514], ["O", 0.9658, 0.0542, 0.8589], ["O", 0.5088, 0.0161, 0.657], ["Ta", 0.3778, 0.4696, 0.8606], ["O", 0.5657, 0.4993, 0.8545], ["Ta", 0.2008, 0.6677, 0.6771], ["Ta", 0.1619, 0.6426, 0.9355], ["O", 0.8834, 0.1954, 0.7096], ["O", 0.788, 0.1501, 0.9589], ["O", 0.8306, 0.6513, 0.84], ["Ta", 0.3177, 0.3261, 0.9389], ["O", 0.988, 0.491, 0.9603], ["O", 0.516, 0.1934, 0.9075], ["Ta", 0.635, 0.7028, 0.7467], ["O", 0.6573, 0.7066, 0.7951], ["O", 0.4098, 0.6395, 0.8707], ["Ta", 0.0325, 0.8962, 0.7704], ["O", 0.969, 0.7001, 0.7729], ["O", 0.2073, 0.5554, 0.7091], ["Ta", 0.7826, 0.7756, 0.8263], ["O", 0.1879, 0.5018, 0.9185], ["La", 0.8725, 0.0802, 0.7511], ["O", 0.1752, 0.3355, 0.8645], ["Ta", 0.3608, 0.9984, 0.6795], ["O", 0.2133, 0.9539, 0.7586], ["O", 0.3214, 0.1266, 0.6602], ["O", 0.3232, 0.6792, 0.9608], ["Ta", 0.0052, 0.1824, 0.6784], ["O", 0.0795, 0.3165, 0.8089], ["O", 0.1526, 0.3316, 0.6582], ["O", 0.8448, 0.1917, 0.6563], ["O", 0.3579, 0.4337, 0.8177], ["O", 0.1777, 0.9732, 0.8725], ["La", 0.4277, 0.9631, 0.759], ["O", 0.8196, 0.6368, 0.9588], ["O", 0.0362, 0.5413, 0.6577], ["Ta", 0.6826, 0.1904, 0.8101], ["O", 0.9737, 0.0236, 0.6575], ["O", 0.4997, 0.138, 0.7992], ["O", 0.9817, 0.5831, 0.9118], ["O", 0.5201, 0.5115, 0.6583], ["Ta", 0.813, 0.4887, 0.935], ["La", 0.3447, 0.3448, 0.7198], ["Ta", 0.1589, 0.1273, 0.8647], ["O", 0.3734, 0.2961, 0.7699], ["O", 0.1691, 0.3173, 0.9615], ["O", 0.8858, 0.8681, 0.7458], ["O", 0.2771, 0.8272, 0.705], ["O", 0.7139, 0.8508, 0.8547], ["O", 0.4598, 0.4867, 0.9601], ["La", 0.9898, 0.2744, 0.9252], ["O", 0.8641, 0.341, 0.8237], ["La", 0.4891, 0.6856, 0.9218], ["La", 0.2147, 0.9753, 0.9276], ["O", 0.6957, 0.5592, 0.7596], ["O", 0.0, 0.9696, 0.9601], ["Ta", 0.846, 0.8559, 0.9306], ["O", 0.3438, 0.6793, 0.6552], ["O", 0.738, 0.364, 0.7792], ["O", 0.8679, 0.0185, 0.9112], ["O", 0.079, 0.1009, 0.7721], ["La", 0.7143, 0.2497, 0.6927], ["Ta", 0.7803, 0.0336, 0.872], ["O", 0.2401, 0.7836, 0.907], ["O", 0.2035, 0.8338, 0.6555], ["Ta", 0.0229, 0.3691, 0.8436], ["O", 0.6777, 0.6682, 0.7082], ["O", 0.3397, 0.1899, 0.9596], ["O", 0.4729, 0.0897, 0.7125], ["O", 0.5522, 0.3724, 0.7061], ["O", 0.186, 0.1822, 0.9105], ["O", 0.7033, 0.0968, 0.7785], ["O", 0.7997, 0.3131, 0.9171], ["O", 0.981, 0.8282, 0.9105], ["O", 0.2013, 0.1492, 0.8237], ["Ta", 0.637, 0.145, 0.932], ["Ta", 0.2057, 0.5534, 0.7505], ["O", 0.9051, 0.2375, 0.8743], ["O", 0.6452, 0.0239, 0.9025], ["O", 0.6882, 0.8228, 0.9591], ["O", 0.1942, 0.3809, 0.7585], ["O", 0.3082, 0.7225, 0.7689], ["La", 0.0402, 0.7186, 0.8695], ["O", 0.4947, 0.0249, 0.9588], ["O", 0.6306, 0.2977, 0.8454], ["O", 0.8238, 0.4879, 0.7147]]}, "structure_after_r2scan": {"lattice_angstrom": [[9.567, 5.524, 0.0], [-9.567, 5.524, 0.0], [0.0, 0.0, 45.464]], "sites_fractional": [["Ga", 0.0019, 0.5027, 0.6175], ["Ga", 0.1694, 0.833, 0.6159], ["Ga", 0.9984, 0.0011, 0.6183], ["Ga", 0.1656, 0.3345, 0.6181], ["Ga", 0.3348, 0.6666, 0.6152], ["Ga", 0.3316, 0.1634, 0.6195], ["Ga", 0.5008, 0.4996, 0.6193], ["Ga", 0.6694, 0.8344, 0.6101], ["Ga", 0.5028, 0.0048, 0.6164], ["Ga", 0.6698, 0.3397, 0.6175], ["Ga", 0.836, 0.6666, 0.6191], ["Ga", 0.8338, 0.1724, 0.6164], ["N", 0.1689, 0.6672, 0.6017], ["N", 0.3353, 0.0016, 0.6026], ["N", 0.1673, 0.1669, 0.6043], ["N", 0.3351, 0.4991, 0.6038], ["N", 0.5023, 0.8367, 0.6029], ["N", 0.4971, 0.3315, 0.6042], ["N", 0.6677, 0.6662, 0.6032], ["N", 0.8338, 0.0033, 0.6022], ["N", 0.6667, 0.1707, 0.6028], ["N", 0.8375, 0.5038, 0.6027], ["N", 0.0012, 0.8355, 0.6044], ["N", 0.0026, 0.3375, 0.6026], ["Ga", 0.166, 0.6662, 0.5596], ["Ga", 0.3334, 0.001, 0.5601], ["Ga", 0.1675, 0.167, 0.561], ["Ga", 0.3335, 0.4988, 0.5606], ["Ga", 0.499, 0.8341, 0.5592], ["Ga", 0.4991, 0.3323, 0.5611], ["Ga", 0.6668, 0.6643, 0.5598], ["Ga", 0.8352, 0.0022, 0.5592], ["Ga", 0.6669, 0.1679, 0.5601], ["Ga", 0.8343, 0.5005, 0.5603], ["Ga", 0.9997, 0.8334, 0.5608], ["Ga", 0.0011, 0.3349, 0.5602], ["N", 0.0, 0.5, 0.5459], ["N", 0.1667, 0.8333, 0.5459], ["N", 0.0, 0.0, 0.5459], ["N", 0.1667, 0.3333, 0.5459], ["N", 0.3333, 0.6667, 0.5459], ["N", 0.3333, 0.1667, 0.5459], ["N", 0.5, 0.5, 0.5459], ["N", 0.6667, 0.8333, 0.5459], ["N", 0.5, 0.0, 0.5459], ["N", 0.6667, 0.3333, 0.5459], ["N", 0.8333, 0.6667, 0.5459], ["N", 0.8333, 0.1667, 0.5459], ["Ga", 0.0, 0.5, 0.5029], ["Ga", 0.1667, 0.8333, 0.5029], ["Ga", 0.0, 0.0, 0.5029], ["Ga", 0.1667, 0.3333, 0.5029], ["Ga", 0.3333, 0.6667, 0.5029], ["Ga", 0.3333, 0.1667, 0.5029], ["Ga", 0.5, 0.5, 0.5029], ["Ga", 0.6667, 0.8333, 0.5029], ["Ga", 0.5, 0.0, 0.5029], ["Ga", 0.6667, 0.3333, 0.5029], ["Ga", 0.8333, 0.6667, 0.5029], ["Ga", 0.8333, 0.1667, 0.5029], ["N", 0.1667, 0.6667, 0.4888], ["N", 0.3333, 1.0, 0.4888], ["N", 0.1667, 0.1667, 0.4888], ["N", 0.3333, 0.5, 0.4888], ["N", 0.5, 0.8333, 0.4888], ["N", 0.5, 0.3333, 0.4888], ["N", 0.6667, 0.6667, 0.4888], ["N", 0.8333, 1.0, 0.4888], ["N", 0.6667, 0.1667, 0.4888], ["N", 0.8333, 0.5, 0.4888], ["N", 0.0, 0.8333, 0.4888], ["N", 1.0, 0.3333, 0.4888], ["Ga", 0.1667, 0.6667, 0.4458], ["Ga", 0.3333, 1.0, 0.4458], ["Ga", 0.1667, 0.1667, 0.4458], ["Ga", 0.3333, 0.5, 0.4458], ["Ga", 0.5, 0.8333, 0.4458], ["Ga", 0.5, 0.3333, 0.4458], ["Ga", 0.6667, 0.6667, 0.4458], ["Ga", 0.8333, 1.0, 0.4458], ["Ga", 0.6667, 0.1667, 0.4458], ["Ga", 0.8333, 0.5, 0.4458], ["Ga", 0.0, 0.8333, 0.4458], ["Ga", 1.0, 0.3333, 0.4458], ["N", 0.0, 0.5, 0.4317], ["N", 0.1667, 0.8333, 0.4317], ["N", 0.0, 0.0, 0.4317], ["N", 0.1667, 0.3333, 0.4317], ["N", 0.3333, 0.6667, 0.4317], ["N", 0.3333, 0.1667, 0.4317], ["N", 0.5, 0.5, 0.4317], ["N", 0.6667, 0.8333, 0.4317], ["N", 0.5, 0.0, 0.4317], ["N", 0.6667, 0.3333, 0.4317], ["N", 0.8333, 0.6667, 0.4317], ["N", 0.8333, 0.1667, 0.4317], ["Ga", 0.0, 0.5, 0.3886], ["Ga", 0.1667, 0.8333, 0.3886], ["Ga", 0.0, 0.0, 0.3886], ["Ga", 0.1667, 0.3333, 0.3886], ["Ga", 0.3333, 0.6667, 0.3886], ["Ga", 0.3333, 0.1667, 0.3886], ["Ga", 0.5, 0.5, 0.3886], ["Ga", 0.6667, 0.8333, 0.3886], ["Ga", 0.5, 0.0, 0.3886], ["Ga", 0.6667, 0.3333, 0.3886], ["Ga", 0.8333, 0.6667, 0.3886], ["Ga", 0.8333, 0.1667, 0.3886], ["N", 0.1667, 0.6667, 0.3746], ["N", 0.3333, 1.0, 0.3746], ["N", 0.1667, 0.1667, 0.3746], ["N", 0.3333, 0.5, 0.3746], ["N", 0.5, 0.8333, 0.3746], ["N", 0.5, 0.3333, 0.3746], ["N", 0.6667, 0.6667, 0.3746], ["N", 0.8333, 1.0, 0.3746], ["N", 0.6667, 0.1667, 0.3746], ["N", 0.8333, 0.5, 0.3746], ["N", 0.0, 0.8333, 0.3746], ["N", 1.0, 0.3333, 0.3746], ["H", 0.3333, 1.0, 0.3521], ["H", 0.1667, 0.1667, 0.3521], ["H", 0.3333, 0.5, 0.3521], ["H", 0.5, 0.8333, 0.3521], ["H", 0.6667, 0.6667, 0.3521], ["H", 0.6667, 0.1667, 0.3521], ["H", 0.8333, 0.5, 0.3521], ["H", 0.0, 0.8333, 0.3521], ["H", 1.0, 0.3333, 0.3521], ["Ga", 0.9984, 0.4973, 0.001], ["Ga", 0.1613, 0.825, 0.0007], ["Ga", 0.0008, 0.997, 0.9998], ["Ga", 0.1665, 0.3318, 0.0023], ["Ga", 0.3345, 0.6689, 0.0007], ["Ga", 0.3349, 0.1694, 0.0007], ["Ga", 0.4985, 0.502, 0.9998], ["Ga", 0.6709, 0.834, 0.9984], ["Ga", 0.4972, 0.0005, 0.9989], ["Ga", 0.6663, 0.3328, 0.0003], ["Ga", 0.8321, 0.664, 0.9992], ["Ga", 0.825, 0.1614, 0.9993], ["N", 0.1656, 0.6621, 0.0153], ["N", 0.3294, 0.9984, 0.0131], ["N", 0.167, 0.1646, 0.0146], ["N", 0.3323, 0.5009, 0.0147], ["N", 0.5039, 0.8368, 0.0131], ["N", 0.5008, 0.3356, 0.0139], ["N", 0.6663, 0.6651, 0.0136], ["N", 0.835, 0.0008, 0.0136], ["N", 0.6625, 0.1653, 0.0145], ["N", 0.8327, 0.4988, 0.0144], ["N", 0.9971, 0.8286, 0.0145], ["N", 0.9959, 0.3279, 0.0135], ["Ga", 0.1666, 0.666, 0.0575], ["Ga", 0.333, 0.9997, 0.0566], ["Ga", 0.1664, 0.1657, 0.0573], ["Ga", 0.3336, 0.5006, 0.0573], ["Ga", 0.5014, 0.8345, 0.0564], ["Ga", 0.5005, 0.3341, 0.0569], ["Ga", 0.6669, 0.6667, 0.0566], ["Ga", 0.8335, 0.0001, 0.0565], ["Ga", 0.6661, 0.1664, 0.057], ["Ga", 0.8332, 0.5004, 0.057], ["Ga", 0.9993, 0.8323, 0.057], ["Ga", 0.9988, 0.3323, 0.0569], ["N", 0.0, 0.5, 0.0712], ["N", 0.1667, 0.8333, 0.0712], ["N", 0.0, 0.0, 0.0712], ["N", 0.1667, 0.3333, 0.0712], ["N", 0.3333, 0.6667, 0.0712], ["N", 0.3333, 0.1667, 0.0712], ["N", 0.5, 0.5, 0.0712], ["N", 0.6667, 0.8333, 0.0712], ["N", 0.5, 0.0, 0.0712], ["N", 0.6667, 0.3333, 0.0712], ["N", 0.8333, 0.6667, 0.0712], ["N", 0.8333, 0.1667, 0.0712], ["Ga", 0.0, 0.5, 0.1143], ["Ga", 0.1667, 0.8333, 0.1143], ["Ga", 0.0, 0.0, 0.1143], ["Ga", 0.1667, 0.3333, 0.1143], ["Ga", 0.3333, 0.6667, 0.1143], ["Ga", 0.3333, 0.1667, 0.1143], ["Ga", 0.5, 0.5, 0.1143], ["Ga", 0.6667, 0.8333, 0.1143], ["Ga", 0.5, 0.0, 0.1143], ["Ga", 0.6667, 0.3333, 0.1143], ["Ga", 0.8333, 0.6667, 0.1143], ["Ga", 0.8333, 0.1667, 0.1143], ["N", 0.1667, 0.6667, 0.1283], ["N", 0.3333, 1.0, 0.1283], ["N", 0.1667, 0.1667, 0.1283], ["N", 0.3333, 0.5, 0.1283], ["N", 0.5, 0.8333, 0.1283], ["N", 0.5, 0.3333, 0.1283], ["N", 0.6667, 0.6667, 0.1283], ["N", 0.8333, 1.0, 0.1283], ["N", 0.6667, 0.1667, 0.1283], ["N", 0.8333, 0.5, 0.1283], ["N", 0.0, 0.8333, 0.1283], ["N", 1.0, 0.3333, 0.1283], ["Ga", 0.1667, 0.6667, 0.1714], ["Ga", 0.3333, 1.0, 0.1714], ["Ga", 0.1667, 0.1667, 0.1714], ["Ga", 0.3333, 0.5, 0.1714], ["Ga", 0.5, 0.8333, 0.1714], ["Ga", 0.5, 0.3333, 0.1714], ["Ga", 0.6667, 0.6667, 0.1714], ["Ga", 0.8333, 1.0, 0.1714], ["Ga", 0.6667, 0.1667, 0.1714], ["Ga", 0.8333, 0.5, 0.1714], ["Ga", 0.0, 0.8333, 0.1714], ["Ga", 1.0, 0.3333, 0.1714], ["N", 0.0, 0.5, 0.1855], ["N", 0.1667, 0.8333, 0.1855], ["N", 0.0, 0.0, 0.1855], ["N", 0.1667, 0.3333, 0.1855], ["N", 0.3333, 0.6667, 0.1855], ["N", 0.3333, 0.1667, 0.1855], ["N", 0.5, 0.5, 0.1855], ["N", 0.6667, 0.8333, 0.1855], ["N", 0.5, 0.0, 0.1855], ["N", 0.6667, 0.3333, 0.1855], ["N", 0.8333, 0.6667, 0.1855], ["N", 0.8333, 0.1667, 0.1855], ["Ga", 0.0, 0.5, 0.2285], ["Ga", 0.1667, 0.8333, 0.2285], ["Ga", 0.0, 0.0, 0.2285], ["Ga", 0.1667, 0.3333, 0.2285], ["Ga", 0.3333, 0.6667, 0.2285], ["Ga", 0.3333, 0.1667, 0.2285], ["Ga", 0.5, 0.5, 0.2285], ["Ga", 0.6667, 0.8333, 0.2285], ["Ga", 0.5, 0.0, 0.2285], ["Ga", 0.6667, 0.3333, 0.2285], ["Ga", 0.8333, 0.6667, 0.2285], ["Ga", 0.8333, 0.1667, 0.2285], ["N", 0.1667, 0.6667, 0.2426], ["N", 0.3333, 1.0, 0.2426], ["N", 0.1667, 0.1667, 0.2426], ["N", 0.3333, 0.5, 0.2426], ["N", 0.5, 0.8333, 0.2426], ["N", 0.5, 0.3333, 0.2426], ["N", 0.6667, 0.6667, 0.2426], ["N", 0.8333, 1.0, 0.2426], ["N", 0.6667, 0.1667, 0.2426], ["N", 0.8333, 0.5, 0.2426], ["N", 0.0, 0.8333, 0.2426], ["N", 1.0, 0.3333, 0.2426], ["H", 0.3333, 1.0, 0.265], ["H", 0.1667, 0.1667, 0.265], ["H", 0.3333, 0.5, 0.265], ["H", 0.5, 0.8333, 0.265], ["H", 0.6667, 0.6667, 0.265], ["H", 0.6667, 0.1667, 0.265], ["H", 0.8333, 0.5, 0.265], ["H", 0.0, 0.8333, 0.265], ["H", 1.0, 0.3333, 0.265], ["O", 0.6256, 0.8498, 0.7472], ["O", 0.3817, 0.2733, 0.8632], ["O", 0.0134, 0.492, 0.7519], ["Ta", 0.6684, 0.5215, 0.6837], ["O", 0.7048, 0.4837, 0.9037], ["O", 0.4261, 0.4452, 0.9028], ["O", 0.6875, 0.0634, 0.8428], ["O", 0.158, 0.7934, 0.9611], ["O", 0.8152, 0.6532, 0.6583], ["O", 0.1026, 0.1629, 0.7093], ["O", 0.6816, 0.3383, 0.9597], ["Ta", 0.1962, 0.2484, 0.7915], ["O", 0.6848, 0.3654, 0.6569], ["O", 0.4278, 0.5627, 0.7471], ["Ta", 0.8343, 0.5002, 0.7549], ["O", 0.7066, 0.7281, 0.908], ["La", 0.54, 0.3788, 0.7995], ["Ta", 0.5668, 0.3423, 0.8778], ["O", 0.922, 0.8515, 0.8154], ["O", 0.1051, 0.551, 0.8501], ["O", 0.9744, 0.056, 0.8599], ["O", 0.5031, 0.0132, 0.6578], ["Ta", 0.3797, 0.4697, 0.858], ["O", 0.5796, 0.5194, 0.85], ["Ta", 0.1979, 0.6579, 0.6782], ["Ta", 0.1708, 0.6458, 0.9358], ["O", 0.8662, 0.1724, 0.7091], ["O", 0.7927, 0.1534, 0.9589], ["O", 0.8455, 0.6382, 0.8489], ["Ta", 0.3251, 0.3346, 0.938], ["O", 0.9947, 0.4939, 0.9601], ["O", 0.5226, 0.1981, 0.9065], ["Ta", 0.6208, 0.6813, 0.7514], ["O", 0.6459, 0.6719, 0.7974], ["O", 0.4154, 0.6409, 0.8682], ["Ta", 0.0008, 0.8645, 0.7778], ["O", 0.9429, 0.6676, 0.7764], ["O", 0.2136, 0.545, 0.7086], ["Ta", 0.7441, 0.715, 0.8342], ["O", 0.1995, 0.5034, 0.9194], ["La", 0.8559, 0.0516, 0.7506], ["O", 0.1799, 0.3368, 0.864], ["Ta", 0.3509, 0.9895, 0.6802], ["O", 0.187, 0.9216, 0.7689], ["O", 0.3135, 0.1178, 0.66], ["O", 0.3335, 0.6845, 0.9607], ["Ta", 0.9948, 0.1707, 0.6786], ["O", 0.0726, 0.3036, 0.8096], ["O", 0.144, 0.3219, 0.6585], ["O", 0.8397, 0.1863, 0.6558], ["O", 0.3494, 0.419, 0.8157], ["O", 0.198, 0.9855, 0.8739], ["La", 0.3997, 0.9448, 0.7621], ["O", 0.8293, 0.645, 0.9581], ["O", 0.0361, 0.5365, 0.6575], ["Ta", 0.6844, 0.178, 0.8117], ["O", 0.9635, 0.013, 0.6573], ["O", 0.4995, 0.126, 0.7999], ["O", 0.9924, 0.5877, 0.9114], ["O", 0.5189, 0.5049, 0.659], ["Ta", 0.8227, 0.4945, 0.9342], ["La", 0.337, 0.342, 0.7178], ["Ta", 0.1678, 0.1314, 0.8646], ["O", 0.3497, 0.2682, 0.7675], ["O", 0.175, 0.3186, 0.9614], ["O", 0.858, 0.8329, 0.751], ["O", 0.2641, 0.8162, 0.7056], ["O", 0.7194, 0.8449, 0.8565], ["O", 0.466, 0.4942, 0.9594], ["La", 0.9959, 0.2763, 0.9254], ["O", 0.8618, 0.3347, 0.824], ["La", 0.4977, 0.6905, 0.9206], ["La", 0.2261, 0.9816, 0.928], ["O", 0.6734, 0.5246, 0.7591], ["O", 0.0076, 0.9742, 0.9604], ["Ta", 0.8551, 0.8539, 0.9312], ["O", 0.3429, 0.6766, 0.6557], ["O", 0.7337, 0.3407, 0.7776], ["O", 0.874, 0.0174, 0.912], ["O", 0.0514, 0.0719, 0.7755], ["La", 0.7, 0.2348, 0.693], ["Ta", 0.7903, 0.0297, 0.8731], ["O", 0.2546, 0.7871, 0.9077], ["O", 0.201, 0.8266, 0.6556], ["Ta", 0.0223, 0.3649, 0.8438], ["O", 0.6586, 0.646, 0.7111], ["O", 0.3473, 0.1992, 0.9591], ["O", 0.46, 0.0737, 0.7138], ["O", 0.5359, 0.3509, 0.7035], ["O", 0.196, 0.1895, 0.9097], ["O", 0.711, 0.0832, 0.7817], ["O", 0.806, 0.3171, 0.9167], ["O", 0.9938, 0.8348, 0.9109], ["O", 0.2018, 0.1378, 0.8235], ["Ta", 0.645, 0.1484, 0.9321], ["Ta", 0.1995, 0.5377, 0.7504], ["O", 0.9088, 0.2363, 0.8751], ["O", 0.6526, 0.0255, 0.9039], ["O", 0.694, 0.8247, 0.959], ["O", 0.1724, 0.3576, 0.758], ["O", 0.2938, 0.7042, 0.77], ["La", 0.064, 0.73, 0.8687], ["O", 0.4979, 0.031, 0.9585], ["O", 0.6325, 0.298, 0.8455], ["O", 0.8075, 0.4802, 0.713]]}, "definitions": "The barrier for holes is the channel's valence edge less the insulator's, and that for electrons is the insulator's conduction edge less the channel's. By our own rule, the glass's valence edge passes over one filled level for every 20 anions, which in oxides usually puts it 0.2 to 0.7 eV under the highest, and with nitrogen can put it further. Its conduction edge passes over up to as many empty levels that are spread over fewer than ten atoms.", "run_times": ["r²SCAN and HSE06 on the channel's crystal (4 atoms): 11 s on 16 vCPUs (Intel Xeon).", "melt, quench and vibrations of the glass with PET-MAD, 6 runs (96 atoms): 793 to 2,011 s each on 4 vCPUs (AMD EPYC, Intel Xeon).", "r²SCAN relaxation of the glass in the DFT code, 6 runs (96 atoms): 142 to 574 s each on 16 vCPUs (AMD EPYC, Intel Xeon).", "levels of the glass in the DFT code, once with HSE06 and twice with dielectric-dependent PBE0, 6 runs (96 atoms): 222 to 411 s each on 16 vCPUs (AMD EPYC, Intel Xeon).", "melt and quench of the insulator on the channel with PET-MAD, 10 runs (273 atoms): 825 to 3,302 s each on 16 vCPUs (AMD EPYC, Intel Xeon).", "r²SCAN relaxation of the stack in the DFT code, 10 runs (363 atoms): 360 to 1,024 s each on 16 vCPUs (AMD EPYC, Intel Xeon)."]}